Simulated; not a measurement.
{"formula": "Sr(BF4)2", "space_group": "P-3m1", "property": "effective masses", "method": {"name": "r²SCAN+rVV10 without spin–orbit coupling or phonons, as the bare bands' conductivity masses, averaged over each edge's carriers at 300 K", "program": "The DFT code and BoltzTraP2 26.3.1", "known_error": "We have no test on bands as narrow as its holes', whose masses depend strongly on the functional, and whose real carriers often hop as small polarons, while in our tests the electrons' masses of 12 semiconductors were 8% off HSE06's."}, "notes": ["A carrier's mass is the harmonic mean over directions.", "The distance to the next band is the least at one k-point, among the states within 0.1 eV of the edge.", "The remaining notes are on the crystal's structure and ground state.", "The gap of a halide in r²SCAN+rVV10 is typically 25 to 35% too narrow, by our tests."], "caution": "The crystal's structure or ground state is in some doubt; see the notes after the results.", "structure": {"cell": {"a": 5.799, "c": 4.705}, "sites": [["Sr", "1a", 0, 0, 0], ["B", "2d", "1/3", "2/3", 0.3863], ["F", "2d", "1/3", "2/3", 0.6772], ["F", "6i", 0.2019, 0.7981, 0.2799]], "relaxed_in": "r²SCAN+rVV10", "starting_structure": "a calculated one from the Alexandria database"}, "values": {"electron_mass_mₑ": 0.72, "electron_masses_by_direction_mₑ": {"in the ab plane": 0.82, "along c": 0.59}, "electron_density_of_states_mass_mₑ": 0.72, "effective_density_of_conduction_states_at_300_K_per_cm3": 1.5e+19, "conduction_bottom_at": "Γ", "distance_to_the_next_conduction_band_eV": 1.02, "hole_mass_mₑ": 10, "hole_masses_by_direction_mₑ": {"in the ab plane": 10, "along c": 11}, "hole_density_of_states_mass_mₑ": 14, "effective_density_of_valence_states_at_300_K_per_cm3": 1.4e+21, "valence_top_at": "A", "distance_to_the_next_valence_band_eV": 0.0}, "ground_state": {"method": "r²SCAN+rVV10", "program": "dft", "energy_above_hull_meV_per_atom": 42, "magnetic_order": "none"}, "notes_on_the_results": {"notes": ["Two bands meet at the valence top.", "The remaining notes are on the crystal's structure and ground state.", "The crystal's relaxation moved far from the starting structure.", "The crystal lies 42 meV per atom above another structure of this formula, one built by analogy with a form of BaB₂F₈, in space group C2/m.", "Another structure of this formula, in space group Pbca, lies 38 meV per atom below the crystal."]}, "run_times": {"this_property": ["r²SCAN+rVV10 single point with band energies, 2 runs (11 atoms, 80 k-points, bands at 53 k-points): 8 to 9 s each on 4 vCPUs (AMD EPYC).", "r²SCAN+rVV10 single point with band energies, 3 runs (11 atoms, 80 k-points): from 5 s to 8 s (both of those: bands at 320 k-points) on 16 vCPUs (AMD EPYC), summing to 19 s.", "BoltzTraP2, band interpolation and Boltzmann transport (11 atoms, 7 bands, 195 irreducible k-points): 8 s on 4 vCPUs (AMD EPYC).", "Together these used 6.7 vCPU-minutes."]}}